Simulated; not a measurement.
{"film": "amorphous In–Zn oxide (In:Zn = 5:1)", "defect": "one H in an oxygen vacancy", "method": "Plane-wave PAW DFT in VASP 6.6.1, with the potentials In_d, Ga_d_GW, Zn, O and H, at 450 eV, in a periodic amorphous cell of about 72 metal atoms, made self-consistent at the one k-point (¼, ¼, ¼). Each run begins with a rough one in PBEsol, which in a charged cell gives a BRMIX warning, as it starts from neutral atoms. Every run is a single point at a structure that r²SCAN relaxed in our DFT code, in a cell that a learned potential had quenched. A defect's structure is a minimum from a search about one site. It needn't be the lowest there, nor its charge the stable one. The cell has one defect for about 100 O, and a uniform background cancels any charge. Its O are matched to the perfect film's by the least movement, which also names any vacant site, and a distance from the defect is from the nearest of that site and its H. r²SCAN and LAK are meta-GGAs, and HSE06 is a screened hybrid. A shift is a core electron's binding energy, as XPS sees it, less its element's mean in the perfect cell. An initial-state shift has no hole, and is that of the depth of r²SCAN's 1s level, for the metals too. A shift with the hole comes from the cost in total energy of taking an electron from one atom's O 1s, In 3d, Ga 2p or Zn 2p shell and out of the cell, while the valence electrons relax, without spin, and the atoms and the other core electrons are held. That cost less the 1s level's depth is set against its mean over eight O, or two atoms of that metal, drawn at random from the perfect cell, and the difference is added to the initial-state shift. A defect's cell is aligned with the perfect one on the levels of the half of the atoms that lie furthest from the defect. The atoms described are any hydroxyl's O, the nearest metal to any H on metal and, where electrons are trapped, the nearby metal or pair of metals whose spheres gain most s electrons in r²SCAN. Beside an H, those must also match the metals that hold the electrons in our DFT code. If that leaves no O or no metal, the most changed one is added, which is that within 4 Å whose 1s level the defect moves most, up or down. In, Ga and Zn count as bonded to O within 2.65, 2.35 and 2.5 Å, and to H within 2.45, 2.2 and 2.25, and H to O within 1.3.", "film's_making": "The film is modelled by 7 cubic, periodic and stoichiometric cells of 174 atoms, with no surface and no hydrogen of their own. A learned potential cooled each from a melt, at 30 K/ps from 1,900 to 700 K, at no pressure. Most compositions were cooled more slowly, but those like this one then tend to crystallise. 1 more of this film's cells was dropped for beginning to crystallise. r²SCAN relaxed the cells to zero pressure, though a cube keeps a shear stress of about 1 GPa, and aged them: it put a vacancy (neutral, and +2) or a proton at each O, or a hydride beside each metal atom, relaxed, undid that and relaxed again, and kept any form that was over 0.04 eV lower with no O–O or metal–metal bond. A wider search can still find lower ones. A sputtered or ALD film isn't made so, and its structure may differ.", "known_errors": "An initial-state shift can have the wrong sign beside a defect: in our first 450 or so defects, r²SCAN's hole added 0.4 to 1.0 eV at a hydroxyl, and took 0.3 to 1.0 eV from a metal with trapped electrons, 0.2 ± 0.1 from a hydride's metal and 0.1 ± 0.2 from an O beside a vacancy. Beside a charged defect that was alone, with no free carriers, the shifts would be roughly 0.2 eV higher for each positive charge and lower for each negative one, which can be 100% of them, and that isn't added. The few drawn atoms leave the zero of the shifts with a hole unsure by about 0.04 eV, or 8% of a shift of 0.5 eV. In five defects' cells, a cutoff of 600 eV or four k-points moved r²SCAN's shifts by at most 0.01 eV, or 2% of their mean size. Between gases, such shifts were within about 5% of those of PySCF with all electrons, though each metal had only two or three gases. No larger cell was tried, and no second code has repeated a film.", "lab_check": "Against hydroxyls' measured O 1s shifts in eight crystalline hydroxides and oxyhydroxides, r²SCAN's were 14% (0.16 eV) off on average, mostly too small, which passes our bar of 25%. LAK's and HSE06's were 12% off. In amorphous InGaZnO₄, ZnGa₂O₄ and ZnAl₂O₄, seven separations of O 1s from a metal's line, less the same in that metal's own oxide, were 92% (0.23 eV) off in r²SCAN, which misses that bar, though the sources themselves scatter by 0.1 to 0.3 eV. The shifts of metal–metal bonds in GaSe and InSe had the right sign and were 33% too small, but are too few for a test. No shift at a vacancy or a hydride was checked.", "series": "XPS shifts: single H atoms in oxygen vacancies in amorphous In–Zn oxide (In:Zn = 5:1)", "cell": {"name": "cell 6, site 133", "atoms_with_no_defect": "In60 Zn12 O102", "side_Å": 13.24, "film's_density_g/cm³": 6.63}, "charge": "+1", "hydrogen_is": "H on metal", "metals_about_the_vacant_site_in_the_perfect_film": "In3Zn", "atoms_within_4_Å_of_the_defect_or_described_below,_by_their_numbers_in_this_cell,_xyz_in_Å": "the vacant site: -0.18 0.05 -0.43; H 173: 0.00 0.00 0.00; In 31: -1.82 -0.66 -0.19; Zn 63: -0.12 1.48 1.18; O 96: -1.20 0.47 -2.07; In 16: 0.95 1.01 -1.79; In 40: 1.11 -1.49 0.89; O 118: 2.33 -0.45 -0.63; O 133: 1.30 0.11 2.14; O 73: 0.20 2.60 -0.50; O 167: -1.97 0.68 1.56; O 170: -1.09 -1.90 1.48; O 75: -1.65 -2.23 -1.64; O 124: 1.14 -0.66 -3.11; In 30: -1.00 -1.11 -3.55; Zn 67: -1.58 -0.78 3.00; O 164: 0.73 -3.48 0.13; O 87: -3.80 -0.56 -0.87; O 144: 0.42 2.53 2.73; O 154: 2.86 2.47 0.53; In 12: -3.35 1.07 -2.43; In 49: -0.21 -3.66 -1.83; In 46: 2.91 -1.62 -2.27", "about_this_form": ["The film doesn't go back once this defect is undone, so its changes include a lasting rearrangement."], "atoms": [{"line": "O 1s of atom 118", "is": "the most changed O within 4 Å", "neighbours_(and_how_many_O_each_metal_has)": "In at 2.10 Å (5 O), In at 2.22 Å (6 O), In at 2.28 Å (6 O), In at 2.31 Å (5 O)", "from_the_defect_Å": 2.45, "in_the_perfect_film": "In at 2.05 Å (5 O), In at 2.14 Å (6 O), In at 2.18 Å (6 O)", "moved_from_there_Å": 0.25, "initial-state_shift_in_r²SCAN_eV": 0.17, "of_which_the_change_from_the_perfect_film_eV": 0.53, "shift_with_the_hole_eV": {"r²SCAN": 0.02, "LAK": 0.02, "HSE06": 0.03}}, {"line": "Zn 2p of atom 63", "is": "the nearest metal to an H on metal", "neighbours": "O at 1.95, 2.05, 2.05 and 2.19 Å; H at 1.89 Å; nearest metal In at 3.06 Å", "from_the_defect_Å": 1.89, "in_the_perfect_film": "O at 1.98, 2.02, 2.11, 2.12 and 2.36 Å; nearest metal In at 3.11 Å", "moved_from_there_Å": 0.18, "initial-state_shift_in_r²SCAN_eV": 0.64, "of_which_the_change_from_the_perfect_film_eV": 0.34, "shift_with_the_hole_eV": {"r²SCAN": 0.5, "LAK": 0.53, "HSE06": 0.5}}], "other_atoms_within_4_Å": {"columns": "the atom (and its neighbours), its distance from the defect in Å, its initial-state shift in r²SCAN, and the change in that from the perfect film, in eV", "rows": ["In 31 (5 O and 1 H, was 5 O) 1.80 0.31 0.11", "O 96 (In4) 1.97 -0.27 -0.03", "In 16 (5 O and 1 H, was 6 O) 2.01 0.25 0.20", "In 40 (6 O and 1 H, was 6 O) 2.06 0.24 0.33", "O 133 (In2Zn2) 2.50 -0.19 0.20", "O 73 (In3Zn) 2.58 0.31 0.16", "O 167 (In2Zn2) 2.60 0.62 0.14", "O 170 (In3Zn) 2.64 0.21 0.11", "O 75 (In4) 2.97 0.20 -0.12", "O 124 (In4) 3.08 0.16 0.21", "In 30 (6 O, was 7 O) 3.42 0.25 0.00", "Zn 67 (4 O) 3.48 0.37 0.12", "O 164 (In4) 3.56 0.49 -0.01", "O 87 (In4) 3.69 0.17 -0.01", "O 144 (In2Zn2) 3.75 0.52 0.02", "O 154 (In3) 3.81 -0.41 -0.01", "In 12 (6 O, was 5 O) 3.88 0.01 0.24", "In 49 (5 O) 3.97 0.12 0.10", "In 46 (5 O) 3.97 -0.22 0.16"]}, "initial-state_shifts_in_r²SCAN_of_the_cell's_101_O": {"mean_change_from_the_perfect_film_of_the_12_within_4_Å_eV": 0.1, "greatest_eV": {"here": 0.7, "at_the_same_sites_in_the_perfect_film": 0.65}, "number_over_+0.8_eV": {"here": 0, "at_the_same_sites_in_the_perfect_film": 0}}, "rough_addition_to_the_shifts_beside_the_defect_if_it_were_alone,_with_no_background_or_free_carriers,_as_a_point_charge_in_the_film's_calculated_static_permittivity_eV": 0.16, "mean_seconds_for_one_hole_on_16_vCPUs,_with_the_last_two_starting_from_r²SCAN's_orbitals": {"the start in PBEsol": 249, "r²SCAN": 324, "LAK": 484, "HSE06": 2532}, "run_times": ["r²SCAN ground state, with core levels and field gradients, in VASP, 2 runs (174 atoms): 699 to 717 s each on 16 vCPUs (AMD EPYC).", "single points with a core hole in r²SCAN, then LAK, then HSE06, in VASP, 2 runs (174 atoms): 3,008 to 4,172 s each on 16 vCPUs (AMD EPYC, Intel Xeon).", "LAK ground state, with core levels and field gradients, in VASP (174 atoms): 652 s on 16 vCPUs (AMD EPYC).", "HSE06 ground state, with core levels and field gradients, in VASP (174 atoms): 2,319 s on 16 vCPUs (Intel Xeon)."]}